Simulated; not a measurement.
{"material": "amorphous SiO₂/largely crystalline HfO₂ with an oxide layer of 75% Sn and 25% Ce", "family": "dipole layers between amorphous silica and largely crystalline hafnia", "design": {"dopant": "Sn", "codopant": "Ce", "share": 25}, "added_cations_1e14_per_cm2": {"Ce": 1.81, "Sn": 5.44}, "method": "Learned potentials made this structure. NEP89 quenched the two films, and PET-MAD relaxed them, and then, with every mass set to 25 u, melted the middle of the stack at 5000 K, held it at 3200 K for 4.5 ps, cooled it to 1400 K in 9 ps and then to 100 K, and relaxed it. r²SCAN at 500 eV (PAW, Γ point, dipole correction) then relaxed it for up to 12 steps, towards 0.12 eV/Å. Atoms tagged 0 stayed where the potentials put them, and those tagged 2 moved as one body. The undoped stacks' and crystalline oxides' values were calculated beforehand in the DFT code, with the same PAW files. A threshold shift is the vacuum step of a blank, which is the same stack with a layer of HfO₂, less this stack's.", "check_against_measurements": "This method missed its check: for six elements, differences between mean shifts were 0.32 V off, where 0.25 was allowed and predicting no change gives 0.44. That supports a large change's direction, and not its size. The other quantities are unchecked. No measured shift was compared for Ce. No measured shift was compared for Sn.", "limits": "There is no silicon channel, gate metal or fixed charge, and the layer was put at the interface by hand. The potentials have no explicit long-range electrostatics. PET-MAD's energies favour large dipoles more than r²SCAN's do, so it probably exaggerates differences between layers. The slab's free faces can set its gap. The melt's height is fixed by an assumed volume for each oxide, which the added thickness mostly repeats.", "note": "This is one small glass. Its step scatters from glass to glass by 0.6 to 1.2 V, depending on the layer, so only the mean of many is a prediction. A state's shares are as the DFT code divides it among the atoms, and another division would give other shares.", "zero_of_the_shifts": "The blank only adds HfO₂ to HfO₂, which should shift nothing, yet its vacuum step lies 0.26 ± 0.05 V from that of the stack with no layer, for an unknown cause. So the zero of these shifts is unsure by about that much, and those from the blank were mostly more negative than the measured ones. This layer's mean shift is negative from the blank and positive from the stack with no layer, so the calculation doesn't show which way it moves a threshold.", "threshold_shift_of_all_cells_V": {"mean": -0.17, "standard_error": 0.061, "cells": 120, "mean_from_the_stack_with_no_layer": 0.108}, "r2SCAN": {"vacuum_step_hafnia_less_silica_eV": -0.728, "slab_gap_eV": 0.618, "highest_filled_state_shares": {"O": 0.94, "Si": 0.01, "Hf": 0.05, "Ce": 0.0, "Sn": 0.0}, "lowest_empty_state_shares": {"O": 0.04, "Si": 0.0, "Hf": 0.0, "Ce": 0.96, "Sn": 0.0}, "threshold_shift_V": -0.443, "largest_force_left_eV_per_angstrom": 0.106, "dopants": {"Ce": {"effective_coordination_number": 3.85, "oxygen_bond_angstrom": 2.162, "share_of_its_oxygens_on_Si": 0.62, "share_of_its_oxygens_on_Hf": 0.12}, "Sn": {"effective_coordination_number": 5.29, "oxygen_bond_angstrom": 2.055, "share_of_its_oxygens_on_Si": 0.46, "share_of_its_oxygens_on_Hf": 0.46}}, "Si_O_Si_bridges": 35, "oxygens_on_one_Si": 26, "O_O_bonds": 0}, "structure_from_the_learned_potentials": {"cell_angstrom": [10.5, 10.5, 29.0], "elements": "O O O O O Si Si O O O O O O O Si O O Si O O O Si Si Si Si O O Si O O O Si O Si O O O O O O O Si O O O Si O Si O O Si Si O O Si O Si O O Si Si O O O Si O Si O O Si O Si Hf Hf Hf Hf Hf O O O O Hf O O Hf O Hf Hf Hf O O O O Hf O Hf O O O O O O O O O O O O O O O Hf Hf O Hf O Hf O O O Hf O Hf O O O O Hf O Hf O Hf Hf Hf O O O O O O O O O Hf O O O O Ce O O Sn Sn Sn O Ce O O O O Sn O O O Sn O O Sn", "tags": "111011110011111000011110100010110000011011011000010000010010110001100001212121212122212122111222111222212211211212212212111122111111212212212211111111111111111111111111", "positions_angstrom": [[3.74, 1.162, 13.641], [2.346, 7.515, 10.341], [2.428, 4.517, 9.712], [6.349, 4.383, 5.581], [6.882, 8.964, 9.123], [5.166, 0.557, 16.592], [2.024, 3.93, 11.18], [0.768, 1.232, 13.314], [3.03, 7.819, 5.933], [0.044, 4.913, 8.311], [0.333, 0.519, 9.494], [0.003, 4.185, 15.744], [8.295, 10.385, 11.266], [10.316, 2.865, 17.935], [5.156, 1.818, 14.106], [4.617, 9.996, 6.102], [5.6, 1.878, 5.587], [1.66, 4.864, 8.368], [2.139, 3.711, 7.335], [0.869, 4.976, 11.681], [7.069, 8.059, 11.491], [10.368, 5.611, 16.522], [2.466, 8.758, 9.325], [7.954, 4.515, 5.845], [6.833, 6.928, 12.629], [3.749, 8.804, 8.282], [10.024, 2.492, 7.267], [2.183, 3.877, 5.714], [0.13, 8.366, 11.904], [4.959, 3.397, 7.66], [2.506, 10.134, 10.291], [0.002, 2.628, 16.297], [3.728, 3.622, 5.284], [8.817, 10.15, 5.981], [9.662, 0.844, 5.25], [1.021, 2.878, 5.119], [1.15, 9.013, 8.28], [6.798, 0.474, 16.92], [6.514, 6.29, 8.985], [2.187, 6.271, 7.772], [9.09, 1.916, 15.794], [5.652, 4.758, 16.58], [5.723, 0.973, 8.06], [9.301, 8.645, 9.738], [3.173, 1.615, 8.824], [6.803, 7.678, 8.132], [1.872, 5.429, 5.306], [10.202, 9.527, 8.764], [5.679, 7.827, 6.963], [6.538, 6.166, 16.713], [5.149, 3.364, 6.033], [10.038, 2.383, 5.639], [9.385, 9.998, 7.482], [8.171, 4.303, 7.46], [5.798, 0.552, 6.478], [5.401, 2.762, 10.028], [9.48, 3.697, 8.209], [8.848, 3.365, 5.099], [6.146, 5.581, 11.945], [4.233, 8.568, 6.768], [7.835, 9.077, 10.471], [8.763, 3.443, 9.64], [7.244, 10.468, 6.098], [8.555, 5.945, 5.328], [9.135, 7.288, 6.048], [3.278, 4.071, 12.149], [4.736, 2.12, 8.711], [8.223, 7.359, 7.407], [0.26, 7.228, 6.226], [1.817, 6.752, 6.261], [8.934, 8.699, 5.246], [1.929, 1.089, 9.785], [1.004, 1.294, 23.465], [5.325, 4.858, 19.824], [3.598, 3.044, 22.38], [10.388, 8.378, 19.775], [8.847, 6.544, 22.357], [4.174, 3.124, 20.234], [2.482, 4.793, 22.084], [1.746, 5.212, 19.029], [7.727, 4.795, 22.072], [5.706, 7.897, 15.848], [4.969, 3.048, 23.853], [7.411, 10.038, 23.89], [6.263, 1.292, 23.476], [9.123, 10.011, 20.288], [3.599, 6.546, 22.377], [7.962, 2.956, 18.144], [8.845, 10.044, 22.356], [2.156, 3.042, 23.901], [1.359, 1.818, 16.008], [3.767, 7.134, 16.066], [0.53, 7.043, 14.102], [6.264, 4.794, 23.473], [10.213, 3.044, 23.832], [1.008, 4.791, 23.467], [1.348, 6.341, 16.58], [7.185, 4.684, 18.996], [6.546, 8.343, 17.942], [5.008, 1.3, 21.895], [5.009, 8.294, 21.893], [7.412, 6.544, 23.888], [2.154, 6.544, 23.894], [3.682, 10.017, 20.21], [7.728, 8.293, 22.069], [10.256, 1.297, 21.875], [9.59, 5.283, 17.97], [8.97, 3.064, 20.162], [10.256, 8.298, 21.877], [6.268, 10.063, 19.96], [0.97, 10.35, 19.201], [6.265, 8.291, 23.472], [7.865, 6.591, 18.381], [7.412, 3.045, 23.89], [1.008, 8.295, 23.464], [3.969, 6.451, 20.123], [3.597, 10.047, 22.376], [4.968, 10.047, 23.848], [9.043, 8.384, 18.301], [2.153, 10.044, 23.897], [4.598, 5.021, 13.293], [4.759, 4.827, 15.264], [4.898, 1.278, 19.822], [6.464, 2.127, 19.109], [10.214, 6.545, 23.831], [4.968, 6.546, 23.853], [1.105, 2.86, 20.192], [5.229, 8.284, 19.77], [4.194, 0.634, 17.929], [2.88, 6.436, 18.05], [7.535, 8.797, 15.337], [0.105, 4.496, 19.732], [8.845, 3.045, 22.357], [10.345, 1.441, 19.72], [2.48, 1.296, 22.082], [10.256, 4.792, 21.879], [8.826, 1.053, 18.328], [2.483, 8.298, 22.084], [5.006, 4.799, 21.894], [3.989, 8.246, 18.233], [10.212, 10.05, 23.83], [7.727, 1.293, 22.078], [9.382, 6.575, 20.165], [7.741, 9.954, 18.633], [2.053, 9.568, 16.297], [9.496, 9.839, 14.187], [4.574, 4.966, 17.883], [1.62, 2.328, 10.82], [10.441, 10.388, 12.094], [8.29, 6.623, 13.236], [2.992, 6.565, 13.339], [9.2, 7.834, 14.468], [2.592, 9.692, 18.27], [1.428, 6.868, 12.084], [6.749, 3.586, 16.671], [6.772, 4.399, 9.863], [2.046, 9.291, 13.702], [5.767, 7.168, 13.87], [9.224, 6.681, 16.082], [5.459, 3.206, 13.385], [2.236, 7.746, 14.976], [4.845, 9.696, 15.809], [4.872, 1.889, 15.752], [6.516, 6.748, 19.944], [7.977, 0.343, 15.128], [6.502, 0.87, 13.969], [1.587, 7.906, 18.851], [2.136, 0.547, 14.654]]}, "structure_after_r2SCAN": {"cell_angstrom": [10.5, 10.5, 29.0], "elements": "O O O O O Si Si O O O O O O O Si O O Si O O O Si Si Si Si O O Si O O O Si O Si O O O O O O O Si O O O Si O Si O O Si Si O O Si O Si O O Si Si O O O Si O Si O O Si O Si Hf Hf Hf Hf Hf O O O O Hf O O Hf O Hf Hf Hf O O O O Hf O Hf O O O O O O O O O O O O O O O Hf Hf O Hf O Hf O O O Hf O Hf O O O O Hf O Hf O Hf Hf Hf O O O O O O O O O Hf O O O O Ce O O Sn Sn Sn O Ce O O O O Sn O O O Sn O O Sn", "tags": "111011110011111000011110100010110000011011011000010000010010110001100001212121212122212122111222111222212211211212212212111122111111212212212211111111111111111111111111", "positions_angstrom": [[4.141, 0.627, 13.405], [2.277, 7.543, 10.345], [2.483, 4.527, 9.686], [6.349, 4.383, 5.581], [6.942, 8.904, 9.191], [5.564, 0.185, 16.341], [2.095, 3.856, 11.137], [1.201, 0.807, 12.995], [3.03, 7.819, 5.933], [0.044, 4.913, 8.311], [0.307, 0.492, 9.483], [0.454, 3.82, 15.441], [8.362, 10.158, 11.39], [10.768, 2.467, 17.643], [5.49, 1.436, 13.856], [4.617, 9.996, 6.102], [5.6, 1.878, 5.587], [1.66, 4.864, 8.368], [2.139, 3.711, 7.335], [0.969, 4.888, 11.673], [7.27, 7.742, 11.468], [10.791, 5.249, 16.216], [2.458, 8.756, 9.311], [7.954, 4.515, 5.845], [7.05, 6.553, 12.558], [3.749, 8.804, 8.282], [10.024, 2.492, 7.267], [2.183, 3.877, 5.714], [-0.087, 7.904, 12.121], [4.959, 3.397, 7.66], [2.476, 10.121, 10.285], [0.408, 2.265, 16.002], [3.728, 3.622, 5.284], [8.817, 10.15, 5.981], [9.662, 0.844, 5.25], [1.021, 2.878, 5.119], [1.15, 9.013, 8.28], [7.199, 0.098, 16.69], [6.49, 6.27, 8.939], [2.187, 6.271, 7.772], [9.42, 1.631, 15.593], [6.06, 4.295, 16.344], [5.723, 0.973, 8.06], [9.404, 8.582, 9.765], [3.152, 1.563, 8.773], [6.803, 7.678, 8.132], [1.872, 5.429, 5.306], [10.202, 9.527, 8.764], [5.679, 7.827, 6.963], [6.927, 5.708, 16.47], [5.149, 3.364, 6.033], [10.038, 2.383, 5.639], [9.385, 9.998, 7.482], [8.171, 4.303, 7.46], [5.798, 0.552, 6.478], [5.371, 2.726, 10.012], [9.48, 3.697, 8.209], [8.848, 3.365, 5.099], [6.31, 5.276, 11.778], [4.233, 8.568, 6.768], [7.92, 8.889, 10.528], [8.756, 3.396, 9.616], [7.244, 10.468, 6.098], [8.555, 5.945, 5.328], [9.135, 7.288, 6.048], [3.382, 3.806, 12.063], [4.702, 2.096, 8.696], [8.223, 7.359, 7.407], [0.26, 7.228, 6.226], [1.817, 6.752, 6.261], [8.934, 8.699, 5.246], [1.902, 1.069, 9.758], [1.569, 0.802, 23.201], [5.9, 4.39, 19.568], [4.164, 2.553, 22.116], [10.923, 7.888, 19.516], [9.412, 6.053, 22.093], [4.749, 2.641, 19.984], [3.047, 4.301, 21.821], [2.23, 4.759, 18.786], [8.292, 4.304, 21.808], [6.067, 7.515, 15.765], [5.535, 2.557, 23.59], [7.977, 9.547, 23.626], [6.829, 0.801, 23.212], [9.66, 9.528, 20.021], [4.165, 6.054, 22.114], [8.452, 2.447, 17.796], [9.41, 9.552, 22.092], [2.721, 2.55, 23.638], [1.708, 1.389, 15.653], [4.164, 6.663, 15.863], [0.855, 6.618, 14.095], [6.829, 4.302, 23.21], [10.779, 2.552, 23.568], [1.573, 4.3, 23.203], [1.766, 5.967, 16.399], [7.73, 4.194, 18.677], [7.103, 7.912, 17.662], [5.574, 0.809, 21.631], [5.574, 7.803, 21.63], [7.978, 6.053, 23.624], [2.72, 6.053, 23.63], [4.232, 9.516, 19.943], [8.293, 7.802, 21.806], [10.821, 0.806, 21.612], [10.102, 4.874, 17.688], [9.49, 2.558, 19.887], [10.822, 7.806, 21.613], [6.809, 9.576, 19.715], [1.499, 9.874, 18.93], [6.831, 7.8, 23.208], [8.394, 6.109, 18.023], [7.977, 2.554, 23.626], [1.573, 7.804, 23.201], [4.516, 5.994, 19.858], [4.162, 9.556, 22.113], [5.533, 9.556, 23.585], [9.58, 7.908, 18.056], [2.718, 9.553, 23.634], [4.794, 4.67, 13.182], [5.056, 4.344, 15.106], [5.452, 0.806, 19.574], [7.028, 1.606, 18.853], [10.78, 6.054, 23.568], [5.533, 6.054, 23.59], [1.622, 2.39, 19.872], [5.787, 7.801, 19.515], [4.635, 0.237, 17.703], [3.388, 5.953, 17.842], [7.839, 8.419, 14.995], [0.579, 4.029, 19.449], [9.41, 2.553, 22.093], [10.868, 0.975, 19.448], [3.046, 0.805, 21.818], [10.822, 4.301, 21.615], [9.384, 0.543, 17.995], [3.048, 7.806, 21.82], [5.572, 4.307, 21.63], [4.593, 7.811, 17.912], [10.777, 9.558, 23.567], [8.293, 0.802, 21.815], [9.944, 6.084, 19.914], [8.29, 9.49, 18.395], [2.516, 9.149, 16.068], [9.936, 9.549, 14.202], [5.049, 4.481, 17.689], [1.581, 2.333, 10.708], [10.548, 10.052, 12.004], [8.485, 6.147, 13.129], [3.266, 6.255, 13.178], [9.518, 7.466, 14.18], [3.145, 9.23, 18.048], [1.585, 6.744, 12.106], [7.145, 3.114, 16.403], [6.763, 4.327, 9.739], [2.297, 8.788, 13.467], [5.982, 6.728, 13.776], [9.566, 6.287, 15.861], [5.645, 2.836, 13.108], [2.6, 7.338, 14.879], [5.236, 9.321, 15.575], [5.206, 1.501, 15.505], [7.062, 6.266, 19.631], [8.323, -0.008, 14.941], [6.916, 0.613, 13.749], [2.184, 7.465, 18.655], [2.508, 0.075, 14.374]]}, "run_times": ["melt and quench of 2 cells with the learned potential PET-MAD, 64 runs (168 atoms): 2,030 to 7,468 s each on 4 vCPUs (AMD EPYC, Intel Xeon).", "r²SCAN relaxation, 128 runs (168 atoms): 374 to 7,427 s each on 16 vCPUs (AMD EPYC, Intel Xeon).", "HSE06 single point, 3 runs (168 atoms): 549 to 1,929 s each on 16 vCPUs (AMD EPYC, Intel Xeon)."]}